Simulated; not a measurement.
{"formula": "SrMg3Ge2", "space_group": "C2/m", "property": "electric field gradients and quadrupole couplings", "method": {"name": "r²SCAN", "program": "dft", "known_error": "In our tests on 74 crystals, 83 quadrupole couplings of various elements lay typically 10% from the measured ones, and within 25% four times in five, though small ones can be far off."}, "notes": ["The gradients are for atoms at rest. Vzz is the tensor's principal value of largest size. A coupling is the size of eQVzz/h, for the isotope's tabulated quadrupole moment Q (Stone, IAEA, INDC(NDS)-0833, 2021). A site's number counts its element's sites in the structure's order."], "caution": "Some of these results are doubtful; see the notes after them.", "values": {"sites": {"Sr1": {"Vzz_1e21_V_per_m2": 1.8, "asymmetry": 0.87, "isotope": "87Sr", "quadrupole_coupling_size_MHz": 13.3, "highest_NQR_line_MHz": 2.07}, "Sr2": {"Vzz_1e21_V_per_m2": 2.03, "asymmetry": 0.77, "isotope": "87Sr", "quadrupole_coupling_size_MHz": 15.0, "highest_NQR_line_MHz": 2.37}, "Mg1": {"Vzz_1e21_V_per_m2": -1.39, "asymmetry": 0.25, "Vzz_axis": "towards a neighbouring Ge", "isotope": "25Mg", "quadrupole_coupling_size_MHz": 6.71, "highest_NQR_line_MHz": 1.99}, "Mg2": {"Vzz_1e21_V_per_m2": 1.42, "asymmetry": 0.36, "Vzz_axis": "at 88° to its shortest bond (to Ge)", "isotope": "25Mg", "quadrupole_coupling_size_MHz": 6.82, "highest_NQR_line_MHz": 2.0}, "Mg3": {"Vzz_1e21_V_per_m2": -0.63, "asymmetry": 0.3, "Vzz_axis": "towards a neighbouring Ge", "isotope": "25Mg", "quadrupole_coupling_size_MHz": 3.03, "highest_NQR_line_MHz": 0.893}, "Mg4": {"Vzz_1e21_V_per_m2": 0.29, "asymmetry": 0.68, "Vzz_axis": "along b", "isotope": "25Mg", "quadrupole_coupling_size_MHz": 1.4, "highest_NQR_line_MHz": 0.389}, "Mg5": {"Vzz_1e21_V_per_m2": -0.49, "asymmetry": 0.21, "Vzz_axis": "at 43° to its shortest bond (to Ge)", "isotope": "25Mg", "quadrupole_coupling_size_MHz": 2.34, "highest_NQR_line_MHz": 0.697}, "Ge1": {"Vzz_1e21_V_per_m2": -2.05, "asymmetry": 0.38, "isotope": "73Ge", "quadrupole_coupling_size_MHz": 9.7, "highest_NQR_line_MHz": 1.6}, "Ge2": {"Vzz_1e21_V_per_m2": -2.68, "asymmetry": 0.48, "isotope": "73Ge", "quadrupole_coupling_size_MHz": 12.7, "highest_NQR_line_MHz": 2.07}, "Ge3": {"Vzz_1e21_V_per_m2": 3.22, "asymmetry": 0.36, "isotope": "73Ge", "quadrupole_coupling_size_MHz": 15.3, "highest_NQR_line_MHz": 2.52}}}, "structure": {"cell": {"a": 17.956, "b": 4.374, "c": 10.989, "beta": 104.04}, "sites": [["Sr", "2a", 0, 0, 0], ["Sr", "4i", 0.1543, 0, 0.7042], ["Mg", "2d", 0, 0.5, 0.5], ["Mg", "4i", 0.0426, 0, 0.3422], ["Mg", "4i", 0.214, 0, 0.3931], ["Mg", "4i", 0.3229, 0, 0.0264], ["Mg", "4i", 0.3762, 0, 0.7872], ["Ge", "4i", 0.1971, 0, 0.1359], ["Ge", "4i", 0.3567, 0, 0.5329], ["Ge", "4i", 0.4667, 0, 0.2101]], "relaxed_in": "r²SCAN", "starting_structure": "a calculated one from the Alexandria database"}, "ground_state": {"method": "r²SCAN", "program": "dft", "energy_above_hull_meV_per_atom": 51, "magnetic_order": "none"}, "notes_on_the_results": {"notes": ["At Sr1, Sr2, Ge1, Ge2 and Ge3, a coarser mesh of k-points may change the gradient by up to a quarter, or by 0.04 × 10²¹ V/m² where it is small.", "Where the asymmetry is near 1, Vzz's sign and axis say little."]}, "run_times": {"this_property": ["r²SCAN single point with electric field gradients, 2 runs (18 atoms): 15 s (240 k-points) and 46 s (480 k-points) on 16 vCPUs."]}}